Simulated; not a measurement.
{"formula": "ZnTiO3", "space_group": "R3c", "property": "band gap", "method": {"name": "HSE06, without phonons or spin–orbit coupling, but for the values that name the coupling", "program": "dft", "known_error": "In our tests on 35 oxides of early transition metals to which it gave over 4 eV, HSE06's gap was always wider than the measured one, mostly an edge of absorption, by 1.0 eV on average."}, "notes": ["HSE06's band edges were sought on its k-mesh, at points where the ground state's bands lie at or near their edges, and where its own levels pointed to a narrower gap. So a place that symmetry doesn't fix is usually taken from those bands, and is only rough.", "Coordinates of k are in the reciprocal axes of the conventional cell.", "The remaining notes are on the crystal's structure and ground state.", "A real form can lie above another if it is made at high pressure or temperature. DFT can also misrank two forms, as r²SCAN puts rutile above anatase, and hcp Co above bcc."], "values": {"band_gap_eV": 4.57, "gap_type": "indirect", "valence_top_at": "Γ", "conduction_bottom_at": "near k = (0.25, 0.37, 1)", "least_direct_gap_eV": 4.64, "least_direct_gap_at": "Γ", "band_gap_with_spin_orbit_eV": 4.55}, "measured": ["Measured on ZnTiO3 (R-3): band gap 3.1 eV.", "Measured on ZnTiO3 (R-3): band gap 3.06 eV."], "structure": {"cell": {"a": 5.084, "c": 13.745}, "sites": [["Zn", "6a", 0, 0, 0], ["Ti", "6a", 0, 0, 0.2206], ["O", "18b", 0.0431, 0.3434, 0.2833]], "relaxed_in": "r²SCAN", "starting_structure": "a calculated one from the Materials Project"}, "ground_state": {"method": "r²SCAN", "program": "dft", "energy_above_hull_meV_per_atom": 35, "band_gap_eV": 3.28, "magnetic_order": "none"}, "notes_on_the_results": {"notes": ["The gap with spin–orbit coupling is HSE06's, less the 0.02 eV that the coupling takes from the gap in r²SCAN on this structure.", "The remaining notes are on the crystal's structure and ground state.", "Another structure of this formula, one from the Materials Project in space group R-3, lies 26 meV per atom below the crystal."]}, "run_times": {"this_property": ["HSE06 single point with band energies (10 atoms, 4×4×4 k-mesh, bands at 2 k-points): 11 s on 16 vCPUs (AMD EPYC).", "r²SCAN+SOC single point with band energies (10 atoms, 108 k-points, with a search for the band edges): 31 s on 16 vCPUs (AMD EPYC).", "Together these used 11 vCPU-minutes.", "Of these, the runs added for a study of the band edges with spin–orbit coupling used 8.3 vCPU-minutes."]}}